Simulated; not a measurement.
{"formula": "Ba8SrSb6", "space_group": "R-3", "property": "spin–orbit splittings at the band edges", "method": {"name": "r²SCAN with spin–orbit coupling", "program": "dft", "known_error": "In our tests on 11 semiconductors with no atom heavier than tellurium, r²SCAN's split-off energies were typically 5% under the measured ones (in Carrier and Wei, arXiv:cond-mat/0403409), while its gaps are usually too narrow, and its spin splittings have had only one test against measurement (Sakano et al., arXiv:1205.3005)."}, "notes": ["The bands, and so the gap, were made self-consistent with spin–orbit coupling, with no atom moved.", "The crystal has an inversion, which with time reversal keeps every level twofold, so no band's spins are split.", "Coordinates of k are in the reciprocal axes of the conventional cell."], "caution": "The crystal's structure or ground state is in some doubt; see the notes after the results.", "values": {"r²SCAN_gap_without_the_coupling_eV": 0.46, "r²SCAN_gap_with_the_coupling_eV": 0.43, "valence_top_at": "Γ", "conduction_bottom_at": "near k = (0, 0, 1)", "valence_spin_splitting_meV": 0, "valence_spin_splitting_coefficient_α_eV_Å": 0, "conduction_spin_splitting_meV": 0, "conduction_spin_splitting_coefficient_α_eV_Å": 0}, "structure": {"cell": {"a": 10.132, "c": 21.972}, "sites": [["Ba", "6c", 0, 0, 0.3337], ["Ba", "18f", 0.0012, 0.3323, 0.2324], ["Sr", "3a", 0, 0, 0], ["Sb", "18f", 0.0009, 0.3292, 0.0699]], "relaxed_in": "r²SCAN+rVV10", "starting_structure": "a calculated one from the Alexandria database"}, "ground_state": {"method": "r²SCAN+rVV10", "program": "dft", "energy_above_hull_meV_per_atom": 35, "magnetic_order": "none"}, "notes_on_the_results": {"notes": ["Without the coupling, neither edge is a threefold level that lies clear of the other bands, so no split-off energy is given.", "The remaining notes are on the crystal's structure and ground state.", "In r²SCAN+rVV10, a gap as narrow as this crystal's is often half the real one, or less."]}, "run_times": {"this_property": ["r²SCAN single point, 2 runs (15 atoms): 18 s (3×3×3 k-mesh) and 24 s (4×4×4 k-mesh) on 4 vCPUs (AMD EPYC).", "r²SCAN single point with band energies, 2 runs (15 atoms, 50 k-points): 11 s (bands at 11 k-points) and 20 s (bands at 47 k-points) on 16 vCPUs (AMD EPYC).", "r²SCAN+SOC single point with band energies (15 atoms, 3×3×3 k-mesh, with a search for the band edges over many further k-points): 25 s on 16 vCPUs (AMD EPYC).", "Together these used 18 vCPU-minutes."]}}